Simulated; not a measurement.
{"step": "CH2N* → CH2* + N*", "face": "Al₃Ti(110)", "about": "Part of a network of reactions for the thermal atomic layer deposition of Al3Ti on itself. The slab was cut from the crystal at rev-vdW-DF2's lattice (a = 3.833, c = 8.610 Å), and is 8.1 Å thick, with its lowest 57% of atoms held and Al outermost. In rev-vdW-DF2 it had the lowest surface energy of 23 endings of 9 low-index faces that aren't polar, each in its smallest cell, at chemical potentials midway between those of the film's equilibria with its two neighbouring solids. In rev-vdW-DF2's tests of this slab with Cl, CO and an adatom, a finer k-mesh than the energies' moved an energy of adsorption by up to 0.03 eV (1.9%), a wider cell (where the site was the same) by 0.007 eV (0.5%), and more held layers by 0.07 eV (4.5%), where the percentages are of those energies' mean size.", "method": "Plane-wave PAW DFT in our DFT code. rev-vdW-DF2 made the structures and vibrations, from starts that learned potentials proposed, and r²SCAN+rVV10, optB88-vdW and RPBE are single points on those structures. optB88-vdW is close kin to rev-vdW-DF2, so their agreement shows little, and RPBE has no dispersion, so it binds large fragments too weakly. A star marks what is adsorbed. Each fragment is alone in its cell on a clean face, where a film that grows is crowded and rough. Energies are electronic, with no zero-point energy unless they say so. The slab is Al66Ti18, with its lowest 48 atoms held, in a cell of 1.40 nm² by 25 Å, with a dipole correction. Its k-mesh is 2×2 shifted for structures and 3×3 shifted for energies, which are extrapolated from a Gaussian smearing of 0.2 eV. Each energy had a search for lower electronic states. rev-vdW-DF2's also tested for a magnet, and the other methods have spin only where it found one. Wavenumbers are with the slab held still, so by the reduced mass the stretch of a bond to one of its atoms is too low, by up to about half where that atom is much the lighter. Reactants and products are each at their lowest found, and apart, from runs that aren't among those timed here. Atoms count as bonded within 1.22 times the sum of their covalent radii plus 0.1 Å, and hollows of different stacking aren't told apart.", "search": "The learned potential PET-MAD began 18 scans and 40 guesses with the bonds half made, and refined the lowest, which it also tried at 24 other places. Another learned potential climbed from 32 copies of the lowest tops. DFT tried 1 of the lowest paths, and a lower one may exist. Moves between sites and conformers are taken to be faster than the step. One calculator jumped between all these structures, which is the likely cause of any warning on its trajectory's energy.", "known_errors": ["Against 15 barriers of small molecules on Ru, Rh, Ir and NiAl, derived from measurements (three are those of functionals that match molecular beams, one of them RPBE), the mean absolute error was 0.41 eV (46% of the mean size) in rev-vdW-DF2, 0.50 (55%) in r²SCAN+rVV10, 0.35 (39%) in optB88-vdW and 0.16 (18%) in RPBE. On average rev-vdW-DF2 put the 7 from the gas 0.56 eV (77%) too low, the 5 splittings on the surface 0.29 eV (31%) too low and the 3 recombinations 0.28 eV (22%) too high. In rev-vdW-DF2, 29 differences between them of over 0.2 eV (0.87 on average) were 58% off, and 86% had the right sign. So rev-vdW-DF2 missed our pass mark (0.2 eV and 25%, with differences under 50% off and 85% right in sign). RPBE met it. Trends between faces are barely tested. No measured case had a halogen, a precursor or a large ligand, or was on Mo or a silicide.", "A random 162 steps were searched again on PET-MAD alone, about three times as hard and from another seed. In rev-vdW-DF2 its top was over 0.1 eV lower (about 14% of a typical barrier) in 24, and that much higher in 11. Only 10 of the lower ones were converged saddles that lead to the products, and those were at most 0.5 eV lower.", "As a test of the program alone, VASP made r²SCAN+rVV10 single points on the same structures for 1099 steps of smaller fragments without spin. Its barriers differed from our DFT code's by a mean 0.004 eV (0.6% of their mean size), and by at most 0.03."], "outcome": "The top is a saddle that was converged on DFT's forces, with a negative curvature along its mode. DFT relaxations from its two sides gave the structures before and after it. Those could stop at 0.05 eV/Å, so either may be a shelf and no true minimum.", "top_above_the_reactants_eV": {"rev-vdW-DF2": 1.13, "r²SCAN+rVV10": 1.17, "optB88-vdW": 1.11, "RPBE": 1.19, "range": "0.08 eV, 7% of their mean size (0.06 eV without RPBE)"}, "reaction_energy_eV": {"rev-vdW-DF2": -0.24, "r²SCAN+rVV10": -0.26, "optB88-vdW": -0.37, "RPBE": -0.16, "range": "0.21 eV, 82% of their mean size (0.13 eV without RPBE)", "signs": "agree"}, "rates": {"about": "By transition-state theory, at kT/h over the highest in free energy of the top and the two sides, with no tunnelling, diffusion or count of equivalent paths. Where two fragments meet, a constant is per site, and is to be multiplied by both coverages. The adsorbate's atoms vibrate harmonically on a rigid slab, with imaginary modes and those under 50 cm⁻¹ raised to that, which understates the entropy of what is loosely bound.", "°C": [200, 300, 400], "forward": {"rev-vdW-DF2_zero_point_change_to_the_top_eV": -0.11, "rev-vdW-DF2_prefactor_over_the_top_at_300_°C_per_s": "7.9e+12", "log10_rate_constant_per_s": {"rev-vdW-DF2": [2.0, 3.9, 5.3], "r²SCAN+rVV10": [1.6, 3.6, 5.1], "optB88-vdW": [2.2, 4.1, 5.5], "RPBE": [1.3, 3.4, 4.9], "range": [0.9, 0.7, 0.6], "range_without_RPBE": [0.6, 0.5, 0.4]}}, "backward": {"rev-vdW-DF2_zero_point_change_to_the_top_eV": -0.01, "rev-vdW-DF2_prefactor_over_the_top_at_300_°C_per_s": "7.6e+12", "log10_rate_constant_per_s": {"rev-vdW-DF2": [-1.6, 1.0, 2.8], "r²SCAN+rVV10": [-2.2, 0.5, 2.3], "optB88-vdW": [-2.7, 0.0, 2.0], "RPBE": [-1.5, 1.1, 2.9], "range": [1.2, 1.1, 0.9], "range_without_RPBE": [1.1, 1.0, 0.8]}}}, "in_rev-vdW-DF2": {"apart": {"CH2N*": "C to 1 Ti; N to 2 Al and 1 Ti", "CH2*": "C to 2 Al and 1 Ti", "N*": "N to 2 Al and 1 Ti"}, "along_the_path": {"before": {"eV_against_the_top_on_the_structures_mesh": -1.14, "parting_C1–N4_Å": 1.38, "bonded": "C to 1 Ti; N to 2 Al and 1 Ti"}, "top": {"eV_against_the_top_on_the_structures_mesh": 0.0, "parting_C1–N4_Å": 2.0, "bonded": "C to 2 Al and 1 Ti; N to 2 Al and 1 Ti"}, "after": {"eV_against_the_top_on_the_structures_mesh": -1.47, "parting_C1–N4_Å": 3.5, "bonded": "C to 2 Al; N to 2 Al and 1 Ti"}}, "at_the_top": {"bonds_to_the_slab_Å": {"C1–Al(s)": [2.19, 2.19], "C1–Ti(s)": [2.36], "N4–Al(s)": [1.88, 1.88], "N4–Ti(s)": [1.97]}, "own_bonds_Å": {"C1–H2": 1.11, "C1–H3": 1.11}, "bader_charge_e": -2.74, "bader_charges_e": {"C1": -1.02, "H2": 0.04, "H3": 0.04, "N4": -1.81}, "work_function_eV": {"clean": 4.3, "with_it": 4.1}, "d_band_centre_of_the_bonded_atoms_when_clean_eV": 1.23, "largest_move_of_a_slab_atom_Å": 0.18, "wavenumbers_cm-1": "484i 217 348 399 425 468 550 694 847 1327 2895 2928", "structure_Å": "C1 0.00 0.00 1.03; H2 -0.87 -0.10 1.71; H3 0.87 -0.10 1.71; N4 0.00 -1.92 0.48; Ti(s) 0.00 -0.85 -1.18; Al(s) 1.36 1.38 0.01; Al(s) -1.36 1.38 0.01; Al(s) -1.48 -3.00 0.08; Al(s) 1.48 -3.00 0.08"}}, "run_times": ["a search for a fragment's poses with the learned potential PET-MAD (88 atoms): 161 s on 16 vCPUs (AMD EPYC).", "a search for a step's saddles with the learned potential PET-MAD (88 atoms): 631 s on 16 vCPUs (AMD EPYC).", "rev-vdW-DF2 search for a saddle and its ends in our DFT code, with the learned potential PET-MAD choosing the steps (88 atoms): 261 s on 16 vCPUs (AMD EPYC).", "rev-vdW-DF2 relaxation of a slab in our DFT code (84 atoms): 22 s on 16 vCPUs (AMD EPYC).", "rev-vdW-DF2 single point on a slab in our DFT code, with a search for lower electronic states, 3 runs (84 to 88 atoms): 16 to 307 s each on 16 vCPUs (AMD EPYC, Intel Xeon).", "r²SCAN+rVV10 single point on a slab in our DFT code, with a search for lower electronic states, 2 runs (84 to 88 atoms): 87 to 501 s each on 16 vCPUs (AMD EPYC, Intel Xeon).", "optB88-vdW single point on a slab in our DFT code, with a search for lower electronic states, 2 runs (84 to 88 atoms): 23 to 49 s each on 16 vCPUs (AMD EPYC, Intel Xeon).", "RPBE single point on a slab in our DFT code, with a search for lower electronic states, 2 runs (84 to 88 atoms): 21 to 177 s each on 16 vCPUs (AMD EPYC, Intel Xeon).", "searches for saddles and their ends with a learned potential, and not DFT (88 atoms): 25 s on one shared H100.", "rev-vdW-DF2 force constants of an adsorbate by finite differences in our DFT code (88 atoms): 255 s on 16 vCPUs (AMD EPYC)."]}